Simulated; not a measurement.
{"formula": "Y11Ta5O28", "space_group": "Pm", "property": "band gap", "method": {"name": "HSE06, without phonons or spin–orbit coupling, but for the values that name the coupling", "program": "dft", "known_error": "In our tests on 150 semiconductors to which it gave 1 to 4 eV, HSE06 missed the measured gap by 0.3 eV on average, and was up to about 1 eV too narrow in ionic ones."}, "notes": ["The change that spin–orbit coupling makes to the gap is from HSE06 made self-consistent with it.", "In our tests on 16 gaps under 4 eV, HSE06 with the coupling was 0.2 eV narrower than measured on average, and it can be 1 eV narrower in an ionic crystal.", "Coordinates of k are in the reciprocal axes of the conventional cell."], "values": {"band_gap_eV": 1.93, "gap_type": "indirect", "valence_top_at": "zone-boundary point k = (0.5, 0, −0.5)", "conduction_bottom_at": "Γ", "least_direct_gap_eV": 2.0, "least_direct_gap_at": "zone-boundary point k = (0.5, 0, 0)", "band_gap_with_spin_orbit_eV": 1.87, "least_direct_gap_with_spin_orbit_eV": 1.91}, "structure": {"cell": {"a": 7.394, "b": 7.376, "c": 10.431, "beta": 90.19}, "sites": [["Y", "1a", 0, 0, 0], ["Y", "1a", 0.0174, 0, 0.5163], ["Y", "1a", 0.4836, 0, 0.5114], ["Y", "1a", 0.5258, 0, 0.0007], ["Y", "1b", 0.027, 0.5, 0.9797], ["Y", "1b", 0.5172, 0.5, 0.4779], ["Y", "1b", 0.9973, 0.5, 0.4908], ["Y", "2c", 0.2364, 0.2426, 0.2493], ["Y", "2c", 0.7512, 0.2484, 0.7417], ["Ta", "1b", 0.4947, 0.5, 0.9709], ["Ta", "2c", 0.2505, 0.2763, 0.7312], ["Ta", "2c", 0.7576, 0.2517, 0.2418], ["O", "1a", 0.2478, 0, 0.3803], ["O", "1a", 0.2577, 0, 0.6757], ["O", "1a", 0.2678, 0, 0.1114], ["O", "1a", 0.7458, 0, 0.1688], ["O", "1a", 0.7597, 0, 0.8771], ["O", "1a", 0.7472, 0, 0.6119], ["O", "1b", 0.2503, 0.5, 0.3672], ["O", "1b", 0.2797, 0.5, 0.8408], ["O", "1b", 0.291, 0.5, 0.0921], ["O", "1b", 0.74, 0.5, 0.8832], ["O", "1b", 0.7522, 0.5, 0.6085], ["O", "1b", 0.7568, 0.5, 0.3126], ["O", "2c", 0.0341, 0.2641, 0.6205], ["O", "2c", 0.0592, 0.2324, 0.8656], ["O", "2c", 0.4666, 0.2455, 0.8756], ["O", "2c", 0.4649, 0.273, 0.6187], ["O", "2c", 0.5503, 0.2167, 0.3542], ["O", "2c", 0.5996, 0.3156, 0.0975], ["O", "2c", 0.9519, 0.2182, 0.3668], ["O", "2c", 0.9751, 0.2772, 0.1243]], "relaxed_in": "r²SCAN", "starting_structure": "a calculated one from the Materials Project"}, "ground_state": {"method": "r²SCAN", "program": "dft", "energy_above_hull_meV_per_atom": 30, "band_gap_eV": 1.27, "band_gap_with_spin_orbit_eV": 1.2, "magnetic_order": "none"}, "notes_on_the_results": {"notes": ["The remaining notes are on the crystal's structure and ground state.", "Another structure of this formula, one from the Materials Project in space group P1, lies 9 meV per atom below the crystal."]}, "run_times": {"this_property": ["HSE06 single point with band energies (44 atoms, 36 k-points, bands at 6 k-points): 2.9 min on 32 vCPUs (AMD EPYC).", "HSE06 single point with band energies (44 atoms, 8 k-points, bands at 1 k-point): 50 s on 16 vCPUs (AMD EPYC).", "HSE06+SOC single point with band energies (44 atoms, 8 k-points, bands at 1 k-point): 18 min on 8 vCPUs (AMD EPYC).", "Together these used 4.2 vCPU-hours."]}}